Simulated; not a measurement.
{"series": "A free film of rutile (P4₂/mnm) TiO2 with (001) faces, 10 layers of cations thick, in a 2×2 cell, at its crystal's own lattice, with n × (H2O taken up) on each face of the cell", "what_changes": "the number n", "about": "These values are gathered from the members' own records, and the series may have further members that aren't given here. A pair of members is compared in the methods that have both. The methods disagree on it if two put it in opposite orders, each by more than any stated margin, and it's otherwise too close to tell if one is within that margin. Signs are counted likewise. A percentage is null where the mean size is within the margin. Agreement between methods doesn't show that they're right.", "quantities": [{"quantity": "the mean surface energy of its two faces, against free H2O at 0 K, in J/m²", "methods_and_checks": ["Single points, in VASP unless another code is named, on r²SCAN+rVV10 structures that the learned potential PET-MAD searched, at 0 K with static nuclei. One-shot HSE06 is HSE06's energy and levels on r²SCAN+rVV10's orbitals, without self-consistency. r²SCAN+rVV10's adsorption energies of water, with no vibrations, against 10 heats measured on oxides' powders: 39% off on average (our mark is 25%), and 10 are too large in size; the changes between them are 59% off (mark 50%), and 26 of 33 go the right way. This missed our marks. r²SCAN+rVV10's adsorption energies of water and ammonia, with no vibrations, against 6 from thermal desorption off single faces of TiO2 and MgO: 24% off on average (our mark is 25%), and 5 are too large in size; the changes between them are 40% off (mark 50%), and 6 of 6 go the right way. This met our marks. r²SCAN+rVV10's surface energies with water, against 7 measured on powders: 62% off on average (our mark is 25%), and 0 are too large in size; the changes between them are 92% off (mark 50%), and 13 of 17 go the right way. This missed our marks. A search with twice the effort, from another seed, found a lower form, by over 0.02 J/m², in 3 of 34 films with an ending or moved ions that keep their phase. The largest gain was 0.09 J/m², or 8% of their mean surface energy. The records give the forms so found, but a film with no such start may have missed as much."], "members": [{"member": "n = 2", "r²SCAN+rVV10": 1.126, "r²SCAN": 0.927, "PBEsol": 0.832, "LDA": 0.997, "one-shot HSE06": 0.808}, {"member": "n = 4", "r²SCAN+rVV10": 0.469, "r²SCAN": 0.348, "PBEsol": 0.286, "LDA": 0.233, "one-shot HSE06": 0.326}, {"member": "n = 8", "r²SCAN+rVV10": -0.311, "r²SCAN": -0.299, "PBEsol": -0.371, "LDA": -0.768, "one-shot HSE06": -0.141}, {"member": "n = 12", "note": "Some of its molecules are on no cation, and its levels depend on how those are turned, so they aren't compared.", "r²SCAN+rVV10": -0.85, "r²SCAN": -0.762, "PBEsol": -0.93, "LDA": -1.581}], "agreement": {"margin": 0.02, "all methods": {"on_each_member's_sign": {"agree": 4, "disagree": 0}, "on_each_pair's_order": {"agree": 6, "disagree": 0}}, "r²SCAN against r²SCAN+rVV10": {"on_each_member's_sign": {"agree": 4, "disagree": 0}, "on_each_pair's_order": {"agree": 6, "disagree": 0}, "mean_difference": -0.055, "mean_absolute_difference_as_percent_of_the_mean_size": 15.2, "mean_absolute_difference_in_changes_between_members_as_percent_of_their_mean_size": 14.8}, "PBEsol against r²SCAN+rVV10": {"on_each_member's_sign": {"agree": 4, "disagree": 0}, "on_each_pair's_order": {"agree": 6, "disagree": 0}, "mean_difference": -0.154, "mean_absolute_difference_as_percent_of_the_mean_size": 22.4, "mean_absolute_difference_in_changes_between_members_as_percent_of_their_mean_size": 12.0}, "LDA against r²SCAN+rVV10": {"on_each_member's_sign": {"agree": 4, "disagree": 0}, "on_each_pair's_order": {"agree": 6, "disagree": 0}, "mean_difference": -0.388, "mean_absolute_difference_as_percent_of_the_mean_size": 56.3, "mean_absolute_difference_in_changes_between_members_as_percent_of_their_mean_size": 30.2}, "one-shot HSE06 against r²SCAN+rVV10": {"on_each_member's_sign": {"agree": 3, "disagree": 0}, "on_each_pair's_order": {"agree": 3, "disagree": 0}, "mean_difference": -0.097, "mean_absolute_difference_as_percent_of_the_mean_size": 33.1, "mean_absolute_difference_in_changes_between_members_as_percent_of_their_mean_size": 34.0}}}, {"quantity": "the film's energy over the compound's usual crystal, against free H2O at 0 K, in meV per cation", "methods_and_checks": ["Single points, in VASP unless another code is named, on r²SCAN+rVV10 structures that the learned potential PET-MAD searched, at 0 K with static nuclei. One-shot HSE06 is HSE06's energy and levels on r²SCAN+rVV10's orbitals, without self-consistency. r²SCAN+rVV10's adsorption energies of water, with no vibrations, against 10 heats measured on oxides' powders: 39% off on average (our mark is 25%), and 10 are too large in size; the changes between them are 59% off (mark 50%), and 26 of 33 go the right way. This missed our marks. r²SCAN+rVV10's adsorption energies of water and ammonia, with no vibrations, against 6 from thermal desorption off single faces of TiO2 and MgO: 24% off on average (our mark is 25%), and 5 are too large in size; the changes between them are 40% off (mark 50%), and 6 of 6 go the right way. This met our marks. r²SCAN+rVV10's surface energies with water, against 7 measured on powders: 62% off on average (our mark is 25%), and 0 are too large in size; the changes between them are 92% off (mark 50%), and 13 of 17 go the right way. This missed our marks. A search with twice the effort, from another seed, found a lower form, by over 0.02 J/m², in 3 of 34 films with an ending or moved ions that keep their phase. The largest gain was 0.09 J/m², or 8% of their mean surface energy. The records give the forms so found, but a film with no such start may have missed as much."], "members": [{"member": "n = 2", "r²SCAN+rVV10": 295.3, "r²SCAN": 243.2, "PBEsol": 218.3, "LDA": 261.5, "one-shot HSE06": 212.0}, {"member": "n = 4", "r²SCAN+rVV10": 123.1, "r²SCAN": 91.3, "PBEsol": 74.9, "LDA": 61.2, "one-shot HSE06": 85.6}, {"member": "n = 8", "r²SCAN+rVV10": -81.5, "r²SCAN": -78.4, "PBEsol": -97.4, "LDA": -201.6, "one-shot HSE06": -37.1}, {"member": "n = 12", "note": "Some of its molecules are on no cation, and its levels depend on how those are turned, so they aren't compared.", "r²SCAN+rVV10": -223.0, "r²SCAN": -199.8, "PBEsol": -243.9, "LDA": -414.6}], "agreement": {"margin": 3.0, "all methods": {"on_each_member's_sign": {"agree": 4, "disagree": 0}, "on_each_pair's_order": {"agree": 6, "disagree": 0}}, "r²SCAN against r²SCAN+rVV10": {"on_each_member's_sign": {"agree": 4, "disagree": 0}, "on_each_pair's_order": {"agree": 6, "disagree": 0}, "mean_difference": -14.4, "mean_absolute_difference_as_percent_of_the_mean_size": 15.2, "mean_absolute_difference_in_changes_between_members_as_percent_of_their_mean_size": 14.8}, "PBEsol against r²SCAN+rVV10": {"on_each_member's_sign": {"agree": 4, "disagree": 0}, "on_each_pair's_order": {"agree": 6, "disagree": 0}, "mean_difference": -40.5, "mean_absolute_difference_as_percent_of_the_mean_size": 22.4, "mean_absolute_difference_in_changes_between_members_as_percent_of_their_mean_size": 12.0}, "LDA against r²SCAN+rVV10": {"on_each_member's_sign": {"agree": 4, "disagree": 0}, "on_each_pair's_order": {"agree": 6, "disagree": 0}, "mean_difference": -102.0, "mean_absolute_difference_as_percent_of_the_mean_size": 56.4, "mean_absolute_difference_in_changes_between_members_as_percent_of_their_mean_size": 30.2}, "one-shot HSE06 against r²SCAN+rVV10": {"on_each_member's_sign": {"agree": 3, "disagree": 0}, "on_each_pair's_order": {"agree": 3, "disagree": 0}, "mean_difference": -25.5, "mean_absolute_difference_as_percent_of_the_mean_size": 33.0, "mean_absolute_difference_in_changes_between_members_as_percent_of_their_mean_size": 33.9}}}, {"quantity": "the film's gap, in eV", "methods_and_checks": ["Single points, in VASP unless another code is named, on r²SCAN+rVV10 structures that the learned potential PET-MAD searched, at 0 K with static nuclei. One-shot HSE06 is HSE06's energy and levels on r²SCAN+rVV10's orbitals, without self-consistency. The crystals' ionisation energies in HSE06, one-shot or self-consistent, against 9 from photoemission on oxides and GaN: 7% off on average (our mark is 10%), and 3 are too large in size; the changes between them are 71% off (mark 50%), and 24 of 27 go the right way. This missed our marks. A search with twice the effort, from another seed, found a lower form, by over 0.02 J/m², in 3 of 34 films with an ending or moved ions that keep their phase. The largest gain was 0.09 J/m², or 8% of their mean surface energy. The records give the forms so found, but a film with no such start may have missed as much. With hydrogen on the faces, the levels depend on which of several nearly tied arrangements is lowest. In 33 of our first 94 watered films with several forms, those within 0.1 eV of each other differed by over 0.5 eV in the vacuum's step, and by up to 1.9 eV, or 30% of an ionisation energy. One-shot gaps are wider than self-consistent ones by 10% in TiO2, 32% in CeO2, and within 5% of them in our other compounds that had both."], "members": [{"member": "n = 2", "r²SCAN+rVV10": 2.54, "one-shot HSE06": 4.15}, {"member": "n = 4", "r²SCAN+rVV10": 2.52, "one-shot HSE06": 4.11}, {"member": "n = 8", "r²SCAN+rVV10": 2.42, "one-shot HSE06": 4.02}, {"member": "n = 12", "note": "Some of its molecules are on no cation, and its levels depend on how those are turned, so they aren't compared."}], "agreement": {"margin": 0.05, "one-shot HSE06 against r²SCAN+rVV10": {"on_each_member's_sign": {"agree": 3, "disagree": 0}, "on_each_pair's_order": {"agree": 2, "disagree": 0, "too_close_to_tell": 1}, "mean_difference": 1.6, "mean_absolute_difference_as_percent_of_the_mean_size": 64.2, "mean_absolute_difference_in_changes_between_members_as_percent_of_their_mean_size": 16.7}}}, {"quantity": "the crystal's ionisation energy through the film's faces, as their mean, in eV", "methods_and_checks": ["Single points, in VASP unless another code is named, on r²SCAN+rVV10 structures that the learned potential PET-MAD searched, at 0 K with static nuclei. One-shot HSE06 is HSE06's energy and levels on r²SCAN+rVV10's orbitals, without self-consistency. The crystals' ionisation energies in HSE06, one-shot or self-consistent, against 9 from photoemission on oxides and GaN: 7% off on average (our mark is 10%), and 3 are too large in size; the changes between them are 71% off (mark 50%), and 24 of 27 go the right way. This missed our marks. A search with twice the effort, from another seed, found a lower form, by over 0.02 J/m², in 3 of 34 films with an ending or moved ions that keep their phase. The largest gain was 0.09 J/m², or 8% of their mean surface energy. The records give the forms so found, but a film with no such start may have missed as much. With hydrogen on the faces, the levels depend on which of several nearly tied arrangements is lowest. In 33 of our first 94 watered films with several forms, those within 0.1 eV of each other differed by over 0.5 eV in the vacuum's step, and by up to 1.9 eV, or 30% of an ionisation energy. One-shot gaps are wider than self-consistent ones by 10% in TiO2, 32% in CeO2, and within 5% of them in our other compounds that had both."], "members": [{"member": "n = 2", "r²SCAN+rVV10": 7.06, "one-shot HSE06": 7.74}, {"member": "n = 4", "r²SCAN+rVV10": 6.59, "one-shot HSE06": 7.27}, {"member": "n = 8", "r²SCAN+rVV10": 6.09, "one-shot HSE06": 6.77}, {"member": "n = 12", "note": "Some of its molecules are on no cation, and its levels depend on how those are turned, so they aren't compared."}], "agreement": {"margin": 0.05, "one-shot HSE06 against r²SCAN+rVV10": {"on_each_member's_sign": {"agree": 3, "disagree": 0}, "on_each_pair's_order": {"agree": 3, "disagree": 0}, "mean_difference": 0.68, "mean_absolute_difference_as_percent_of_the_mean_size": 10.3, "mean_absolute_difference_in_changes_between_members_as_percent_of_their_mean_size": 0.0}}}, {"quantity": "the energy of the change from the bare film, against free H2O at 0 K, in eV for each (H2O taken up)", "methods_and_checks": ["Single points, in VASP unless another code is named, on r²SCAN+rVV10 structures that the learned potential PET-MAD searched, at 0 K with static nuclei. One-shot HSE06 is HSE06's energy and levels on r²SCAN+rVV10's orbitals, without self-consistency. r²SCAN+rVV10's adsorption energies of water, with no vibrations, against 10 heats measured on oxides' powders: 39% off on average (our mark is 25%), and 10 are too large in size; the changes between them are 59% off (mark 50%), and 26 of 33 go the right way. This missed our marks. r²SCAN+rVV10's adsorption energies of water and ammonia, with no vibrations, against 6 from thermal desorption off single faces of TiO2 and MgO: 24% off on average (our mark is 25%), and 5 are too large in size; the changes between them are 40% off (mark 50%), and 6 of 6 go the right way. This met our marks. r²SCAN+rVV10's surface energies with water, against 7 measured on powders: 62% off on average (our mark is 25%), and 0 are too large in size; the changes between them are 92% off (mark 50%), and 13 of 17 go the right way. This missed our marks. A search with twice the effort, from another seed, found a lower form, by over 0.02 J/m², in 3 of 34 films with an ending or moved ions that keep their phase. The largest gain was 0.09 J/m², or 8% of their mean surface energy. The records give the forms so found, but a film with no such start may have missed as much."], "members": [{"member": "n = 2", "r²SCAN+rVV10": -1.426, "r²SCAN": -1.331, "PBEsol": -1.259, "LDA": -1.551, "one-shot HSE06": -1.33}, {"member": "n = 4", "r²SCAN+rVV10": -1.574, "r²SCAN": -1.425, "PBEsol": -1.347, "LDA": -1.777, "one-shot HSE06": -1.297}, {"member": "n = 8", "r²SCAN+rVV10": -1.298, "r²SCAN": -1.137, "PBEsol": -1.104, "LDA": -1.545, "one-shot HSE06": -0.955}, {"member": "n = 12", "note": "Some of its molecules are on no cation, and its levels depend on how those are turned, so they aren't compared.", "r²SCAN+rVV10": -1.101, "r²SCAN": -0.96, "PBEsol": -0.98, "LDA": -1.385}], "agreement": {"margin": 0.03, "all methods": {"on_each_member's_sign": {"agree": 4, "disagree": 0}, "on_each_pair's_order": {"agree": 4, "disagree": 1, "too_close_to_tell": 1}}, "r²SCAN against r²SCAN+rVV10": {"on_each_member's_sign": {"agree": 4, "disagree": 0}, "on_each_pair's_order": {"agree": 6, "disagree": 0}, "mean_difference": 0.137, "mean_absolute_difference_as_percent_of_the_mean_size": 10.1, "mean_absolute_difference_in_changes_between_members_as_percent_of_their_mean_size": 13.3}, "PBEsol against r²SCAN+rVV10": {"on_each_member's_sign": {"agree": 4, "disagree": 0}, "on_each_pair's_order": {"agree": 6, "disagree": 0}, "mean_difference": 0.177, "mean_absolute_difference_as_percent_of_the_mean_size": 13.1, "mean_absolute_difference_in_changes_between_members_as_percent_of_their_mean_size": 22.3}, "LDA against r²SCAN+rVV10": {"on_each_member's_sign": {"agree": 4, "disagree": 0}, "on_each_pair's_order": {"agree": 5, "disagree": 0, "too_close_to_tell": 1}, "mean_difference": -0.215, "mean_absolute_difference_as_percent_of_the_mean_size": 15.9, "mean_absolute_difference_in_changes_between_members_as_percent_of_their_mean_size": 33.7}, "one-shot HSE06 against r²SCAN+rVV10": {"on_each_member's_sign": {"agree": 3, "disagree": 0}, "on_each_pair's_order": {"agree": 2, "disagree": 1}, "mean_difference": 0.239, "mean_absolute_difference_as_percent_of_the_mean_size": 16.7, "mean_absolute_difference_in_changes_between_members_as_percent_of_their_mean_size": 89.5}}}, {"quantity": "the mean surface stress, in N/m", "methods_and_checks": ["Single points, in VASP unless another code is named, on r²SCAN+rVV10 structures that the learned potential PET-MAD searched, at 0 K with static nuclei. One-shot HSE06 is HSE06's energy and levels on r²SCAN+rVV10's orbitals, without self-consistency. It hasn't been checked against measurements. A search with twice the effort, from another seed, found a lower form, by over 0.02 J/m², in 3 of 34 films with an ending or moved ions that keep their phase. The largest gain was 0.09 J/m², or 8% of their mean surface energy. The records give the forms so found, but a film with no such start may have missed as much."], "members": [{"member": "n = 2", "r²SCAN+rVV10": -0.09}, {"member": "n = 4", "r²SCAN+rVV10": -0.84}, {"member": "n = 8", "r²SCAN+rVV10": -1.38}, {"member": "n = 12", "note": "Some of its molecules are on no cation, and its levels depend on how those are turned, so they aren't compared.", "r²SCAN+rVV10": -1.28}]}]}